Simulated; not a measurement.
{"formula": "La2MgZnTe5", "space_group": "Cmc2_1", "property": "point defect", "of": {"defect": "N on Te's site", "site": ["Te", "4a", 0, 0.2861, 0.0231]}, "method": {"name": "DD-RSH-CAM supercell at one k-point, with the atoms held where r²SCAN+rVV10 left them after a search in PBEsol, and corrected for its size", "program": "VASP 6.6.1, with our DFT code for the band gap and the permittivities, and pydefect 0.10.1 for the correction", "known_error": "Four deep acceptors' levels were 0.4 to 1.2 eV deeper than measured."}, "notes": ["Charges from +1 to −1 were calculated, in a supercell of 54 atoms whose images lie 11.5 Å apart. There, at one mean-value k-point, away from Γ, VASP relaxed twelve defect structures with PBEsol, and then, with r²SCAN+rVV10, the best at each charge that the defect held. A relaxation stops, often at its first step in the second functional, once it is predicted to gain under 4 meV more in the first or 8 meV in the second, and that gain is counted. One that runs out of steps may have up to 50 meV left. The size correction (after Kumagai and Oba) uses a static permittivity of 19 to 20 by axis. Of three sites it is on the one that is lowest at a charge of −1, by 0.10 and 0.60 eV in PBEsol. Its other charges were started only there, and on another site its levels may differ. Of the five sites that Te has, only three were calculated.", "Only the nearest neighbours are listed, so longer bonds may be left out.", "The remaining notes are on the crystal's structure and ground state.", "Without spin–orbit coupling, a narrow gap in r²SCAN+rVV10 of a compound of Sb, Te, Hg or Tl can be too wide as well as too narrow.", "With spin–orbit coupling a gap in r²SCAN+rVV10 is usually too narrow, so it needn't be nearer the real one than the gap without."], "caution": "Some of these results are doubtful; see the notes after them.", "values": {"host_band_gap_eV": 1.41, "stable_charges": [1, -1], "further_charges_may_be_stable": true, "transition_levels": [{"charges": "+1/-1", "above_valence_band_eV": 0.16, "below_conduction_band_eV": 1.24}]}, "structure": {"cell": {"a": 4.366, "b": 19.011, "c": 12.95}, "sites": [["La", "4a", 0, 0.1132, 0], ["La", "4a", 0, 0.1307, 0.3839], ["Mg", "4a", 0, 0.2025, 0.6738], ["Zn", "4a", 0, 0.4367, 0.2318], ["Te", "4a", 0, 0.0468, 0.6246], ["Te", "4a", 0, 0.2861, 0.0231], ["Te", "4a", 0, 0.3103, 0.3335], ["Te", "4a", 0, 0.3544, 0.688], ["Te", "4a", 0, 0.4977, 0.9078]], "relaxed_in": "r²SCAN+rVV10", "starting_structure": "a calculated one from the Alexandria database"}, "ground_state": {"method": "r²SCAN+rVV10", "program": "our DFT code", "energy_above_hull_meV_per_atom": 21, "magnetic_order": "none"}, "notes_on_the_results": {"notes": ["VASP then ran DD-RSH-CAM on three of the defect's structures and on the perfect cell, with the atoms held. Those are the states that were stable in r²SCAN or might become so, and the hybrid hasn't tested any other charge. The valence-band top is the perfect cell's highest level, moved by r²SCAN's step from its k-point to the true top, and the gap of 1.4 eV is DD-RSH-CAM's by our DFT code. These values leave out spin–orbit coupling, which narrows the ground state's gap by 0.20 eV. DD-RSH-CAM's share of exact exchange falls from 100% at short range to 10% at long range, which is the inverse of the crystal's electronic permittivity, and is half way between at 0.4 Å.", "As the Fermi level rises through the gap, the defect's charge goes from +1 to −1. (+1/−1) lies 0.16 eV above the valence-band top and 1.24 eV below the conduction-band bottom. It takes more than one electron at once, but there the charge 0 lies 0.08 eV higher, so near that a negative U isn't shown.", "Counting from the valence-band top, the study from r²SCAN+rVV10's energies, in HSE06's gap of 1.4 eV, has (+1/−1) at 0.07 eV. That puts (+1/−1) 1.30 eV below HSE06's conduction-band bottom.", "At a charge of −1, it has 3 La at 2.18 to 2.36 Å, where Te had 2 Mg at 2.94 Å and 3 La at 3.24 to 3.30 Å (of which 2 Mg are now 3.78 Å away), and lies 0.8 Å off the site, and one La atom has moved 1.5 Å towards the defect's site. At a charge of +1, it has 1 Mg at 2.07 Å, 1 Te at 2.14 Å and 1 La at 2.28 Å, where Te had 2 Mg at 2.94 Å and 3 La at 3.24 to 3.30 Å (of which 2 La are now 3.58 Å away and 1 Mg is now 4.50 Å away), and lies 1.2 Å off the site, and one Zn atom has moved 1.0 Å away from the defect's site.", "Much of the conduction-band bottom lies on La, whose 4f levels r²SCAN+rVV10 misplaces, so the defect's levels are less sure than usual."]}, "run_times": {"this_property": ["Our DFT code, r²SCAN DFPT permittivity and Born charges with their ground state (18 atoms, 81 k-points, further k-points of its own for the field's response): 6.6 min on 16 vCPUs (Intel Xeon).", "Our DFT code, RPA@r²SCAN dielectric matrix at one q-point with its ground state (18 atoms, 3 k-points, 2,242 empty bands, 100 eV screening cutoff): 4.3 min on 16 vCPUs (Intel Xeon).", "Our DFT code, DD-RSH-CAM single point (18 atoms, 48 k-points): 11 min on 32 vCPUs (Intel Xeon).", "Our DFT code, DD-RSH-CAM's screened stand-in single point with band energies (18 atoms, 48 k-points, bands at 1 k-point): 13 min on 32 vCPUs (Intel Xeon).", "Our DFT code, r²SCAN single point, 2 runs (18 atoms): 21 s (20 k-points) and 51 s (80 k-points) on 4 vCPUs (AMD EPYC).", "Our DFT code, r²SCAN single point with band energies (18 atoms, 20 k-points, bands at 48 k-points): 22 s on 16 vCPUs (AMD EPYC).", "Our DFT code, r²SCAN single point with band energies, 2 runs (18 atoms): 28 s (60 k-points, bands at 4 k-points) and 34 s (20 k-points, bands at 16 k-points) on 4 vCPUs (AMD EPYC).", "Our DFT code, HSE06 single point with band energies (18 atoms, 48 k-points, bands at 1 k-point): 13 min on 32 vCPUs (AMD EPYC).", "Our DFT code, r²SCAN DFPT Γ-point phonons, permittivity and Born charges with their ground state (18 atoms, 81 k-points, further k-points of its own for the field's response): 5.0 min on 16 vCPUs (AMD EPYC).", "pydefect, finite-size charge corrections, 15 runs: 2 to 4 s each on 4 vCPUs, summing to 39 s.", "Its runs, timed or not, include those on the perfect crystal, and the semilocal search for the defect's structures."]}}